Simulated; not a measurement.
{"material": "amorphous Ta₀.₆Ge₀.₄O₂.₃ on GaN", "family": "amorphous insulators on GaN and silicon carbide", "design": {"channel": "GaN", "host": "Ta", "guest": "Ge", "share": 0.4, "nitrogen": 0}, "what": "one periodic stack of amorphous Ta₀.₆Ge₀.₄O₂.₃ and GaN(0001), with two interfaces", "formula": "Ga120Ta20Ge13H18N120O85", "method": "Quenched from the melt with the learned potential PET-MAD, and partly relaxed in r²SCAN with the channel's inner planes held. The barriers use this stack's line-up, HSE06 edges for the channel, and dielectric-dependent PBE0 edges for the vibrating glass. The channel is two mirrored halves, whose backs are capped with hydrogen and face each other across a gap.", "check_against_measurements": {"summary": "Barriers for holes were compared with 18 photoemission values from three groups, mostly of simple oxides on GaN. A change of insulator within one group's values was 0.63 eV off, against 1.03 eV for predicting no change, but among the metal oxides alone it was hardly better than predicting no change. Barriers for electrons failed the same check (1.6 eV off, no better than no change), and oxynitrides, the interface's own dipole and the other properties are unchecked.", "properties": {"barrier for holes": {"bar": "missed, with an error in a change of 0.63 eV, where 0.5 was allowed and predicting no change gives 1.03", "least_change_taken_as_resolved": "0.65 eV"}}, "failed": {"barrier for electrons": "an error in a change of 1.63 eV, against a bar of 0.50 and 1.60 for predicting no change"}}, "known_limit": "Against 12 measured cases on GaN and SiC, ten of this method's conduction edges were within about 0.8 eV, as often high as low. MgO's was about 3 eV too low, and that of an oxide of Al and Ti 1.5 eV too high. So a change in the barrier for electrons between insulators was no better than predicting none.", "caveats": ["By our own rule, a cell is partly crystallised if its cations' strongest Bragg peak is over half a perfect crystal's. Glassy ones have 0.15 to 0.4 of it, and some lie between.", "The hybrid's gaps of these glasses can miss those of real films by about 2 eV either way. Silica's is 9.9 eV against a measured 8.9 (Afanas'ev and Stesmans, 2000), and MgO's barriers on GaN are 2.3 eV for holes and 0.1 for electrons, against a measured 1.2 and 2.8 (Supardan and colleagues, 2019)."], "against_photoemission": "This very pair wasn't compared. In the check's Ta₂O₅ on GaN, the insulator's conduction edge over the channel's valence edge is 0.78 eV above one group's measured value, and the barrier for holes is 0.44 eV above one group's measured value. This design may miss by another amount.", "quench_ps": 13.8, "partly_crystallised": false, "strongest_bragg_peak_of_the_cations": 0.184, "barriers_ev": {"electrons": 1.786, "holes": 1.318}, "r2scan_gap_at_one_k_point_ev": 2.35, "largest_force_left_ev_angstrom": 0.088, "structure_from_learned_potential": {"lattice_angstrom": [[9.567, 5.524, 0.0], [-9.567, 5.524, 0.0], [0.0, 0.0, 48.699]], "sites_fractional": [["Ga", 0.0034, 0.503, 0.5751], ["Ga", 0.1632, 0.8312, 0.5748], ["Ga", 0.9974, 0.9992, 0.5746], ["Ga", 0.1657, 0.3282, 0.5779], ["Ga", 0.3345, 0.671, 0.5792], ["Ga", 0.335, 0.1645, 0.576], ["Ga", 0.4968, 0.4988, 0.5753], ["Ga", 0.6634, 0.8325, 0.5739], ["Ga", 0.499, 0.9965, 0.5775], ["Ga", 0.6734, 0.3299, 0.5779], ["Ga", 0.8316, 0.6668, 0.5752], ["Ga", 0.8314, 0.1636, 0.5732], ["N", 0.1689, 0.6672, 0.5628], ["N", 0.3322, 0.9976, 0.5636], ["N", 0.1675, 0.1648, 0.563], ["N", 0.328, 0.4993, 0.5644], ["N", 0.498, 0.8318, 0.5626], ["N", 0.5053, 0.3329, 0.5641], ["N", 0.6636, 0.6637, 0.5627], ["N", 0.8312, 0.9976, 0.5613], ["N", 0.6633, 0.1621, 0.5626], ["N", 0.834, 0.5009, 0.5633], ["N", 0.997, 0.8333, 0.5621], ["N", 0.0027, 0.3343, 0.5632], ["Ga", 0.1678, 0.6666, 0.5229], ["Ga", 0.3337, 0.9998, 0.5232], ["Ga", 0.1671, 0.167, 0.5229], ["Ga", 0.3318, 0.5004, 0.5237], ["Ga", 0.4989, 0.833, 0.523], ["Ga", 0.5014, 0.3333, 0.5234], ["Ga", 0.6662, 0.666, 0.5225], ["Ga", 0.833, 0.9995, 0.5218], ["Ga", 0.6653, 0.1658, 0.5228], ["Ga", 0.833, 0.4997, 0.523], ["Ga", 0.9997, 0.8334, 0.5224], ["Ga", 0.0015, 0.334, 0.5229], ["N", 0.0, 0.5, 0.5097], ["N", 0.1667, 0.8333, 0.5097], ["N", 0.0, 0.0, 0.5097], ["N", 0.1667, 0.3333, 0.5097], ["N", 0.3333, 0.6667, 0.5097], ["N", 0.3333, 0.1667, 0.5097], ["N", 0.5, 0.5, 0.5097], ["N", 0.6667, 0.8333, 0.5097], ["N", 0.5, 0.0, 0.5097], ["N", 0.6667, 0.3333, 0.5097], ["N", 0.8333, 0.6667, 0.5097], ["N", 0.8333, 0.1667, 0.5097], ["Ga", 0.0, 0.5, 0.4695], ["Ga", 0.1667, 0.8333, 0.4695], ["Ga", 0.0, 0.0, 0.4695], ["Ga", 0.1667, 0.3333, 0.4695], ["Ga", 0.3333, 0.6667, 0.4695], ["Ga", 0.3333, 0.1667, 0.4695], ["Ga", 0.5, 0.5, 0.4695], ["Ga", 0.6667, 0.8333, 0.4695], ["Ga", 0.5, 0.0, 0.4695], ["Ga", 0.6667, 0.3333, 0.4695], ["Ga", 0.8333, 0.6667, 0.4695], ["Ga", 0.8333, 0.1667, 0.4695], ["N", 0.1667, 0.6667, 0.4563], ["N", 0.3333, 1.0, 0.4563], ["N", 0.1667, 0.1667, 0.4563], ["N", 0.3333, 0.5, 0.4563], ["N", 0.5, 0.8333, 0.4563], ["N", 0.5, 0.3333, 0.4563], ["N", 0.6667, 0.6667, 0.4563], ["N", 0.8333, 1.0, 0.4563], ["N", 0.6667, 0.1667, 0.4563], ["N", 0.8333, 0.5, 0.4563], ["N", 0.0, 0.8333, 0.4563], ["N", 1.0, 0.3333, 0.4563], ["Ga", 0.1667, 0.6667, 0.4161], ["Ga", 0.3333, 1.0, 0.4161], ["Ga", 0.1667, 0.1667, 0.4161], ["Ga", 0.3333, 0.5, 0.4161], ["Ga", 0.5, 0.8333, 0.4161], ["Ga", 0.5, 0.3333, 0.4161], ["Ga", 0.6667, 0.6667, 0.4161], ["Ga", 0.8333, 1.0, 0.4161], ["Ga", 0.6667, 0.1667, 0.4161], ["Ga", 0.8333, 0.5, 0.4161], ["Ga", 0.0, 0.8333, 0.4161], ["Ga", 1.0, 0.3333, 0.4161], ["N", 0.0, 0.5, 0.403], ["N", 0.1667, 0.8333, 0.403], ["N", 0.0, 0.0, 0.403], ["N", 0.1667, 0.3333, 0.403], ["N", 0.3333, 0.6667, 0.403], ["N", 0.3333, 0.1667, 0.403], ["N", 0.5, 0.5, 0.403], ["N", 0.6667, 0.8333, 0.403], ["N", 0.5, 0.0, 0.403], ["N", 0.6667, 0.3333, 0.403], ["N", 0.8333, 0.6667, 0.403], ["N", 0.8333, 0.1667, 0.403], ["Ga", 0.0, 0.5, 0.3628], ["Ga", 0.1667, 0.8333, 0.3628], ["Ga", 0.0, 0.0, 0.3628], ["Ga", 0.1667, 0.3333, 0.3628], ["Ga", 0.3333, 0.6667, 0.3628], ["Ga", 0.3333, 0.1667, 0.3628], ["Ga", 0.5, 0.5, 0.3628], ["Ga", 0.6667, 0.8333, 0.3628], ["Ga", 0.5, 0.0, 0.3628], ["Ga", 0.6667, 0.3333, 0.3628], ["Ga", 0.8333, 0.6667, 0.3628], ["Ga", 0.8333, 0.1667, 0.3628], ["N", 0.1667, 0.6667, 0.3497], ["N", 0.3333, 1.0, 0.3497], ["N", 0.1667, 0.1667, 0.3497], ["N", 0.3333, 0.5, 0.3497], ["N", 0.5, 0.8333, 0.3497], ["N", 0.5, 0.3333, 0.3497], ["N", 0.6667, 0.6667, 0.3497], ["N", 0.8333, 1.0, 0.3497], ["N", 0.6667, 0.1667, 0.3497], ["N", 0.8333, 0.5, 0.3497], ["N", 0.0, 0.8333, 0.3497], ["N", 1.0, 0.3333, 0.3497], ["H", 0.3333, 1.0, 0.3287], ["H", 0.1667, 0.1667, 0.3287], ["H", 0.3333, 0.5, 0.3287], ["H", 0.5, 0.8333, 0.3287], ["H", 0.6667, 0.6667, 0.3287], ["H", 0.6667, 0.1667, 0.3287], ["H", 0.8333, 0.5, 0.3287], ["H", 0.0, 0.8333, 0.3287], ["H", 1.0, 0.3333, 0.3287], ["Ga", 0.0009, 0.5044, 0.0017], ["Ga", 0.1743, 0.8436, 0.9981], ["Ga", 0.0062, 0.0032, 0.9988], ["Ga", 0.1652, 0.3407, 0.9987], ["Ga", 0.3396, 0.6764, 0.003], ["Ga", 0.3369, 0.1722, 0.9998], ["Ga", 0.4962, 0.5004, 0.0023], ["Ga", 0.6696, 0.8316, 0.9975], ["Ga", 0.5068, 0.0057, 0.0025], ["Ga", 0.6683, 0.3396, 0.0018], ["Ga", 0.836, 0.6675, 0.9994], ["Ga", 0.8432, 0.1695, 0.9982], ["N", 0.1692, 0.6741, 0.0127], ["N", 0.3385, 0.0078, 0.0138], ["N", 0.1695, 0.175, 0.012], ["N", 0.3312, 0.5036, 0.0142], ["N", 0.51, 0.8387, 0.0144], ["N", 0.5001, 0.3358, 0.0142], ["N", 0.6672, 0.6658, 0.0127], ["N", 0.8362, 0.9988, 0.0117], ["N", 0.6775, 0.1749, 0.0124], ["N", 0.8341, 0.5043, 0.0146], ["N", 0.0034, 0.8344, 0.0124], ["N", 0.0015, 0.3377, 0.0135], ["Ga", 0.1667, 0.6683, 0.0531], ["Ga", 0.3333, 0.0008, 0.0534], ["Ga", 0.1669, 0.168, 0.0526], ["Ga", 0.3322, 0.4995, 0.0538], ["Ga", 0.5024, 0.8339, 0.0538], ["Ga", 0.4995, 0.333, 0.0538], ["Ga", 0.6674, 0.6673, 0.0529], ["Ga", 0.8335, 0.9994, 0.0523], ["Ga", 0.6694, 0.1683, 0.053], ["Ga", 0.8334, 0.5011, 0.0538], ["Ga", 0.0007, 0.8333, 0.0526], ["Ga", 0.0002, 0.3334, 0.0532], ["N", 0.0, 0.5, 0.0665], ["N", 0.1667, 0.8333, 0.0665], ["N", 0.0, 0.0, 0.0665], ["N", 0.1667, 0.3333, 0.0665], ["N", 0.3333, 0.6667, 0.0665], ["N", 0.3333, 0.1667, 0.0665], ["N", 0.5, 0.5, 0.0665], ["N", 0.6667, 0.8333, 0.0665], ["N", 0.5, 0.0, 0.0665], ["N", 0.6667, 0.3333, 0.0665], ["N", 0.8333, 0.6667, 0.0665], ["N", 0.8333, 0.1667, 0.0665], ["Ga", 0.0, 0.5, 0.1067], ["Ga", 0.1667, 0.8333, 0.1067], ["Ga", 0.0, 0.0, 0.1067], ["Ga", 0.1667, 0.3333, 0.1067], ["Ga", 0.3333, 0.6667, 0.1067], ["Ga", 0.3333, 0.1667, 0.1067], ["Ga", 0.5, 0.5, 0.1067], ["Ga", 0.6667, 0.8333, 0.1067], ["Ga", 0.5, 0.0, 0.1067], ["Ga", 0.6667, 0.3333, 0.1067], ["Ga", 0.8333, 0.6667, 0.1067], ["Ga", 0.8333, 0.1667, 0.1067], ["N", 0.1667, 0.6667, 0.1198], ["N", 0.3333, 1.0, 0.1198], ["N", 0.1667, 0.1667, 0.1198], ["N", 0.3333, 0.5, 0.1198], ["N", 0.5, 0.8333, 0.1198], ["N", 0.5, 0.3333, 0.1198], ["N", 0.6667, 0.6667, 0.1198], ["N", 0.8333, 1.0, 0.1198], ["N", 0.6667, 0.1667, 0.1198], ["N", 0.8333, 0.5, 0.1198], ["N", 0.0, 0.8333, 0.1198], ["N", 1.0, 0.3333, 0.1198], ["Ga", 0.1667, 0.6667, 0.16], ["Ga", 0.3333, 1.0, 0.16], ["Ga", 0.1667, 0.1667, 0.16], ["Ga", 0.3333, 0.5, 0.16], ["Ga", 0.5, 0.8333, 0.16], ["Ga", 0.5, 0.3333, 0.16], ["Ga", 0.6667, 0.6667, 0.16], ["Ga", 0.8333, 1.0, 0.16], ["Ga", 0.6667, 0.1667, 0.16], ["Ga", 0.8333, 0.5, 0.16], ["Ga", 0.0, 0.8333, 0.16], ["Ga", 1.0, 0.3333, 0.16], ["N", 0.0, 0.5, 0.1731], ["N", 0.1667, 0.8333, 0.1731], ["N", 0.0, 0.0, 0.1731], ["N", 0.1667, 0.3333, 0.1731], ["N", 0.3333, 0.6667, 0.1731], ["N", 0.3333, 0.1667, 0.1731], ["N", 0.5, 0.5, 0.1731], ["N", 0.6667, 0.8333, 0.1731], ["N", 0.5, 0.0, 0.1731], ["N", 0.6667, 0.3333, 0.1731], ["N", 0.8333, 0.6667, 0.1731], ["N", 0.8333, 0.1667, 0.1731], ["Ga", 0.0, 0.5, 0.2133], ["Ga", 0.1667, 0.8333, 0.2133], ["Ga", 0.0, 0.0, 0.2133], ["Ga", 0.1667, 0.3333, 0.2133], ["Ga", 0.3333, 0.6667, 0.2133], ["Ga", 0.3333, 0.1667, 0.2133], ["Ga", 0.5, 0.5, 0.2133], ["Ga", 0.6667, 0.8333, 0.2133], ["Ga", 0.5, 0.0, 0.2133], ["Ga", 0.6667, 0.3333, 0.2133], ["Ga", 0.8333, 0.6667, 0.2133], ["Ga", 0.8333, 0.1667, 0.2133], ["N", 0.1667, 0.6667, 0.2265], ["N", 0.3333, 1.0, 0.2265], ["N", 0.1667, 0.1667, 0.2265], ["N", 0.3333, 0.5, 0.2265], ["N", 0.5, 0.8333, 0.2265], ["N", 0.5, 0.3333, 0.2265], ["N", 0.6667, 0.6667, 0.2265], ["N", 0.8333, 1.0, 0.2265], ["N", 0.6667, 0.1667, 0.2265], ["N", 0.8333, 0.5, 0.2265], ["N", 0.0, 0.8333, 0.2265], ["N", 1.0, 0.3333, 0.2265], ["H", 0.3333, 1.0, 0.2474], ["H", 0.1667, 0.1667, 0.2474], ["H", 0.3333, 0.5, 0.2474], ["H", 0.5, 0.8333, 0.2474], ["H", 0.6667, 0.6667, 0.2474], ["H", 0.6667, 0.1667, 0.2474], ["H", 0.8333, 0.5, 0.2474], ["H", 0.0, 0.8333, 0.2474], ["H", 1.0, 0.3333, 0.2474], ["O", 0.6847, 0.7284, 0.6643], ["O", 0.6039, 0.6056, 0.7728], ["Ta", 0.3027, 0.3315, 0.7054], ["O", 0.5976, 0.3414, 0.7622], ["Ta", 0.8262, 0.4494, 0.9385], ["O", 0.8615, 0.1461, 0.7043], ["O", 0.7956, 0.6099, 0.867], ["Ge", 0.8658, 0.3399, 0.6306], ["O", 0.5483, 0.3745, 0.6545], ["O", 0.8346, 0.5539, 0.7613], ["O", 0.5325, 0.8939, 0.917], ["O", 0.5924, 0.9446, 0.6635], ["O", 0.2414, 0.7116, 0.9229], ["O", 0.7163, 0.4518, 0.704], ["Ta", 0.9476, 0.7432, 0.8897], ["O", 0.9391, 0.4066, 0.735], ["O", 0.8469, 0.3046, 0.9277], ["O", 0.988, 0.1824, 0.7543], ["O", 0.9595, 0.4983, 0.9654], ["Ge", 0.6885, 0.3749, 0.6714], ["Ge", 0.226, 0.9044, 0.7601], ["O", 0.6858, 0.8087, 0.96], ["O", 0.5404, 0.5778, 0.8476], ["O", 0.6138, 0.5467, 0.9257], ["Ta", 0.2178, 0.5922, 0.8945], ["O", 0.3875, 0.0037, 0.7778], ["Ge", 0.3308, 0.5308, 0.9501], ["O", 0.8307, 0.6538, 0.9611], ["O", 0.8564, 0.1768, 0.6108], ["Ta", 0.0235, 0.6732, 0.6391], ["O", 0.9255, 0.5885, 0.9119], ["O", 0.2338, 0.8869, 0.9619], ["O", 0.3506, 0.5504, 0.9153], ["O", 0.2183, 0.7465, 0.7699], ["Ta", 0.6512, 0.7932, 0.7786], ["O", 0.1673, 0.3894, 0.9608], ["O", 0.6241, 0.8631, 0.7122], ["Ta", 0.5288, 0.7452, 0.8464], ["O", 0.3573, 0.1948, 0.9614], ["O", 0.6959, 0.4861, 0.8152], ["Ta", 0.4102, 0.8506, 0.6435], ["O", 0.8564, 0.4759, 0.6553], ["O", 0.9634, 0.2897, 0.6528], ["O", 0.0999, 0.9549, 0.7688], ["Ta", 0.3855, 0.8874, 0.94], ["O", 0.1547, 0.369, 0.7126], ["Ge", 0.6689, 0.003, 0.8957], ["O", 0.3524, 0.969, 0.6617], ["O", 0.5495, 0.3285, 0.8616], ["Ta", 0.8077, 0.8233, 0.6334], ["O", 0.3456, 0.1788, 0.6141], ["Ta", 0.3365, 0.0375, 0.6964], ["O", 0.2776, 0.3278, 0.6675], ["Ge", 0.3608, 0.8444, 0.7944], ["O", 0.067, 0.9957, 0.964], ["O", 0.8429, 0.0863, 0.9062], ["O", 0.2137, 0.9187, 0.7239], ["Ta", 0.1921, 0.0505, 0.9352], ["O", 0.6841, 0.1963, 0.728], ["O", 0.3706, 0.2446, 0.9097], ["Ge", 0.6456, 0.501, 0.8484], ["O", 0.444, 0.4718, 0.9645], ["O", 0.4146, 0.2331, 0.7026], ["O", 0.6727, 0.8045, 0.8158], ["Ta", 0.9838, 0.2332, 0.9279], ["O", 0.2253, 0.8374, 0.8189], ["O", 0.1761, 0.7083, 0.6571], ["O", 0.0437, 0.8593, 0.8588], ["O", 0.9636, 0.997, 0.6125], ["Ta", 0.5452, 0.7068, 0.6899], ["O", 0.1824, 0.0539, 0.6769], ["Ta", 0.0142, 0.0272, 0.7457], ["O", 0.3457, 0.7062, 0.6158], ["O", 0.4022, 0.6944, 0.6702], ["O", 0.6538, 0.3713, 0.9643], ["O", 0.3676, 0.6903, 0.9652], ["O", 0.4878, 0.9792, 0.6146], ["O", 0.0819, 0.4048, 0.9029], ["O", 0.4597, 0.4828, 0.6129], ["Ge", 0.9877, 0.1656, 0.6318], ["O", 0.1591, 0.2807, 0.6166], ["Ge", 0.6817, 0.5016, 0.7801], ["O", 0.5025, 0.8222, 0.7738], ["Ge", 0.2019, 0.8604, 0.8525], ["O", 0.4568, 0.5251, 0.7082], ["O", 0.8306, 0.7918, 0.9102], ["Ta", 0.5029, 0.356, 0.9375], ["O", 0.1168, 0.7971, 0.6112], ["O", 0.9138, 0.1696, 0.9634], ["O", 0.712, 0.3141, 0.6142], ["O", 0.9145, 0.0116, 0.6587], ["Ge", 0.737, 0.7115, 0.9404], ["Ge", 0.0081, 0.9482, 0.6795], ["O", 0.6751, 0.8271, 0.6119], ["O", 0.6531, 0.8858, 0.8694], ["Ta", 0.4826, 0.1741, 0.8862], ["Ta", 0.7523, 0.3825, 0.7368], ["O", 0.998, 0.5054, 0.6139], ["O", 0.1865, 0.1673, 0.7288], ["O", 0.4448, 0.8193, 0.8239], ["O", 0.3559, 0.6477, 0.8666], ["O", 0.6248, 0.3197, 0.9153], ["O", 0.1017, 0.8978, 0.9121], ["O", 0.6739, 0.2109, 0.6722], ["O", 0.9571, 0.7929, 0.6596], ["O", 0.9429, 0.9202, 0.7126], ["O", 0.3405, 0.0252, 0.8654], ["Ta", 0.3823, 0.3304, 0.6354], ["Ta", 0.6626, 0.0619, 0.697], ["O", 0.5224, 0.9918, 0.9661], ["O", 0.8308, 0.6876, 0.614], ["O", 0.1432, 0.7048, 0.8738], ["O", 0.3824, 0.0332, 0.9198], ["O", 0.6185, 0.119, 0.8822], ["Ge", 0.9831, 0.2815, 0.7262], ["O", 0.8244, 0.9115, 0.7626], ["O", 0.11, 0.1622, 0.9235], ["O", 0.4749, 0.9994, 0.7089]]}, "structure_after_r2scan": {"lattice_angstrom": [[9.567, 5.524, 0.0], [-9.567, 5.524, 0.0], [0.0, 0.0, 48.699]], "sites_fractional": [["Ga", 0.0033, 0.5019, 0.5756], ["Ga", 0.1631, 0.8289, 0.5768], ["Ga", 0.9976, 0.9986, 0.5747], ["Ga", 0.1651, 0.3277, 0.5779], ["Ga", 0.3355, 0.6723, 0.579], ["Ga", 0.3351, 0.1636, 0.5758], ["Ga", 0.4965, 0.4976, 0.5755], ["Ga", 0.6635, 0.8324, 0.5743], ["Ga", 0.5028, 0.9992, 0.576], ["Ga", 0.6735, 0.3296, 0.5776], ["Ga", 0.8315, 0.6666, 0.575], ["Ga", 0.8316, 0.163, 0.5731], ["N", 0.1688, 0.6664, 0.5631], ["N", 0.3319, 0.9959, 0.5639], ["N", 0.1677, 0.1646, 0.5631], ["N", 0.3283, 0.4993, 0.5645], ["N", 0.4989, 0.8318, 0.5622], ["N", 0.5049, 0.3324, 0.564], ["N", 0.6629, 0.6634, 0.5627], ["N", 0.8314, 0.9969, 0.5614], ["N", 0.6664, 0.1644, 0.5617], ["N", 0.8347, 0.5012, 0.5633], ["N", 0.9988, 0.8331, 0.5626], ["N", 0.0031, 0.3339, 0.5631], ["Ga", 0.1677, 0.6668, 0.5233], ["Ga", 0.333, 0.999, 0.5233], ["Ga", 0.167, 0.1669, 0.5229], ["Ga", 0.3317, 0.5005, 0.5238], ["Ga", 0.4992, 0.8328, 0.5228], ["Ga", 0.5015, 0.3334, 0.5234], ["Ga", 0.6661, 0.6661, 0.5226], ["Ga", 0.8329, 0.9994, 0.5219], ["Ga", 0.666, 0.1664, 0.5223], ["Ga", 0.8333, 0.4998, 0.5231], ["Ga", 0.0003, 0.8334, 0.5227], ["Ga", 0.0016, 0.3342, 0.5229], ["N", 0.0, 0.5, 0.5097], ["N", 0.1667, 0.8333, 0.5097], ["N", 0.0, 0.0, 0.5097], ["N", 0.1667, 0.3333, 0.5097], ["N", 0.3333, 0.6667, 0.5097], ["N", 0.3333, 0.1667, 0.5097], ["N", 0.5, 0.5, 0.5097], ["N", 0.6667, 0.8333, 0.5097], ["N", 0.5, 0.0, 0.5097], ["N", 0.6667, 0.3333, 0.5097], ["N", 0.8333, 0.6667, 0.5097], ["N", 0.8333, 0.1667, 0.5097], ["Ga", 0.0, 0.5, 0.4695], ["Ga", 0.1667, 0.8333, 0.4695], ["Ga", 0.0, 0.0, 0.4695], ["Ga", 0.1667, 0.3333, 0.4695], ["Ga", 0.3333, 0.6667, 0.4695], ["Ga", 0.3333, 0.1667, 0.4695], ["Ga", 0.5, 0.5, 0.4695], ["Ga", 0.6667, 0.8333, 0.4695], ["Ga", 0.5, 0.0, 0.4695], ["Ga", 0.6667, 0.3333, 0.4695], ["Ga", 0.8333, 0.6667, 0.4695], ["Ga", 0.8333, 0.1667, 0.4695], ["N", 0.1667, 0.6667, 0.4563], ["N", 0.3333, 1.0, 0.4563], ["N", 0.1667, 0.1667, 0.4563], ["N", 0.3333, 0.5, 0.4563], ["N", 0.5, 0.8333, 0.4563], ["N", 0.5, 0.3333, 0.4563], ["N", 0.6667, 0.6667, 0.4563], ["N", 0.8333, 1.0, 0.4563], ["N", 0.6667, 0.1667, 0.4563], ["N", 0.8333, 0.5, 0.4563], ["N", 0.0, 0.8333, 0.4563], ["N", 1.0, 0.3333, 0.4563], ["Ga", 0.1667, 0.6667, 0.4161], ["Ga", 0.3333, 1.0, 0.4161], ["Ga", 0.1667, 0.1667, 0.4161], ["Ga", 0.3333, 0.5, 0.4161], ["Ga", 0.5, 0.8333, 0.4161], ["Ga", 0.5, 0.3333, 0.4161], ["Ga", 0.6667, 0.6667, 0.4161], ["Ga", 0.8333, 1.0, 0.4161], ["Ga", 0.6667, 0.1667, 0.4161], ["Ga", 0.8333, 0.5, 0.4161], ["Ga", 0.0, 0.8333, 0.4161], ["Ga", 1.0, 0.3333, 0.4161], ["N", 0.0, 0.5, 0.403], ["N", 0.1667, 0.8333, 0.403], ["N", 0.0, 0.0, 0.403], ["N", 0.1667, 0.3333, 0.403], ["N", 0.3333, 0.6667, 0.403], ["N", 0.3333, 0.1667, 0.403], ["N", 0.5, 0.5, 0.403], ["N", 0.6667, 0.8333, 0.403], ["N", 0.5, 0.0, 0.403], ["N", 0.6667, 0.3333, 0.403], ["N", 0.8333, 0.6667, 0.403], ["N", 0.8333, 0.1667, 0.403], ["Ga", 0.0, 0.5, 0.3628], ["Ga", 0.1667, 0.8333, 0.3628], ["Ga", 0.0, 0.0, 0.3628], ["Ga", 0.1667, 0.3333, 0.3628], ["Ga", 0.3333, 0.6667, 0.3628], ["Ga", 0.3333, 0.1667, 0.3628], ["Ga", 0.5, 0.5, 0.3628], ["Ga", 0.6667, 0.8333, 0.3628], ["Ga", 0.5, 0.0, 0.3628], ["Ga", 0.6667, 0.3333, 0.3628], ["Ga", 0.8333, 0.6667, 0.3628], ["Ga", 0.8333, 0.1667, 0.3628], ["N", 0.1667, 0.6667, 0.3497], ["N", 0.3333, 1.0, 0.3497], ["N", 0.1667, 0.1667, 0.3497], ["N", 0.3333, 0.5, 0.3497], ["N", 0.5, 0.8333, 0.3497], ["N", 0.5, 0.3333, 0.3497], ["N", 0.6667, 0.6667, 0.3497], ["N", 0.8333, 1.0, 0.3497], ["N", 0.6667, 0.1667, 0.3497], ["N", 0.8333, 0.5, 0.3497], ["N", 0.0, 0.8333, 0.3497], ["N", 1.0, 0.3333, 0.3497], ["H", 0.3333, 1.0, 0.3287], ["H", 0.1667, 0.1667, 0.3287], ["H", 0.3333, 0.5, 0.3287], ["H", 0.5, 0.8333, 0.3287], ["H", 0.6667, 0.6667, 0.3287], ["H", 0.6667, 0.1667, 0.3287], ["H", 0.8333, 0.5, 0.3287], ["H", 0.0, 0.8333, 0.3287], ["H", 1.0, 0.3333, 0.3287], ["Ga", 0.9975, 0.5017, 0.0012], ["Ga", 0.1701, 0.8377, 0.9988], ["Ga", 0.0051, 0.001, 0.999], ["Ga", 0.1637, 0.3387, 0.9994], ["Ga", 0.3366, 0.6737, 0.0027], ["Ga", 0.3326, 0.1682, 0.9999], ["Ga", 0.4947, 0.4982, 0.002], ["Ga", 0.6658, 0.8288, 0.998], ["Ga", 0.503, 0.0023, 0.0013], ["Ga", 0.6652, 0.3363, 0.0018], ["Ga", 0.834, 0.6664, 1.0], ["Ga", 0.8395, 0.1671, 0.9976], ["N", 0.1659, 0.6691, 0.0131], ["N", 0.3353, 0.0044, 0.0135], ["N", 0.1673, 0.1727, 0.0124], ["N", 0.3308, 0.5022, 0.0142], ["N", 0.5068, 0.8369, 0.0141], ["N", 0.4971, 0.333, 0.014], ["N", 0.6653, 0.6638, 0.013], ["N", 0.8345, 0.9974, 0.0113], ["N", 0.6735, 0.171, 0.012], ["N", 0.8313, 0.5016, 0.0144], ["N", 0.0015, 0.8328, 0.0128], ["N", 0.9979, 0.3348, 0.0132], ["Ga", 0.1661, 0.6673, 0.0533], ["Ga", 0.3333, 0.0005, 0.0532], ["Ga", 0.1668, 0.1677, 0.0528], ["Ga", 0.3324, 0.4997, 0.0538], ["Ga", 0.5019, 0.834, 0.0536], ["Ga", 0.4992, 0.3329, 0.0538], ["Ga", 0.6669, 0.6668, 0.0531], ["Ga", 0.8334, 0.9994, 0.0522], ["Ga", 0.6686, 0.1673, 0.0528], ["Ga", 0.8331, 0.5008, 0.0538], ["Ga", 0.0005, 0.8332, 0.0528], ["Ga", 0.9995, 0.3331, 0.0531], ["N", 0.0, 0.5, 0.0665], ["N", 0.1667, 0.8333, 0.0665], ["N", 0.0, 0.0, 0.0665], ["N", 0.1667, 0.3333, 0.0665], ["N", 0.3333, 0.6667, 0.0665], ["N", 0.3333, 0.1667, 0.0665], ["N", 0.5, 0.5, 0.0665], ["N", 0.6667, 0.8333, 0.0665], ["N", 0.5, 0.0, 0.0665], ["N", 0.6667, 0.3333, 0.0665], ["N", 0.8333, 0.6667, 0.0665], ["N", 0.8333, 0.1667, 0.0665], ["Ga", 0.0, 0.5, 0.1067], ["Ga", 0.1667, 0.8333, 0.1067], ["Ga", 0.0, 0.0, 0.1067], ["Ga", 0.1667, 0.3333, 0.1067], ["Ga", 0.3333, 0.6667, 0.1067], ["Ga", 0.3333, 0.1667, 0.1067], ["Ga", 0.5, 0.5, 0.1067], ["Ga", 0.6667, 0.8333, 0.1067], ["Ga", 0.5, 0.0, 0.1067], ["Ga", 0.6667, 0.3333, 0.1067], ["Ga", 0.8333, 0.6667, 0.1067], ["Ga", 0.8333, 0.1667, 0.1067], ["N", 0.1667, 0.6667, 0.1198], ["N", 0.3333, 1.0, 0.1198], ["N", 0.1667, 0.1667, 0.1198], ["N", 0.3333, 0.5, 0.1198], ["N", 0.5, 0.8333, 0.1198], ["N", 0.5, 0.3333, 0.1198], ["N", 0.6667, 0.6667, 0.1198], ["N", 0.8333, 1.0, 0.1198], ["N", 0.6667, 0.1667, 0.1198], ["N", 0.8333, 0.5, 0.1198], ["N", 0.0, 0.8333, 0.1198], ["N", 1.0, 0.3333, 0.1198], ["Ga", 0.1667, 0.6667, 0.16], ["Ga", 0.3333, 1.0, 0.16], ["Ga", 0.1667, 0.1667, 0.16], ["Ga", 0.3333, 0.5, 0.16], ["Ga", 0.5, 0.8333, 0.16], ["Ga", 0.5, 0.3333, 0.16], ["Ga", 0.6667, 0.6667, 0.16], ["Ga", 0.8333, 1.0, 0.16], ["Ga", 0.6667, 0.1667, 0.16], ["Ga", 0.8333, 0.5, 0.16], ["Ga", 0.0, 0.8333, 0.16], ["Ga", 1.0, 0.3333, 0.16], ["N", 0.0, 0.5, 0.1731], ["N", 0.1667, 0.8333, 0.1731], ["N", 0.0, 0.0, 0.1731], ["N", 0.1667, 0.3333, 0.1731], ["N", 0.3333, 0.6667, 0.1731], ["N", 0.3333, 0.1667, 0.1731], ["N", 0.5, 0.5, 0.1731], ["N", 0.6667, 0.8333, 0.1731], ["N", 0.5, 0.0, 0.1731], ["N", 0.6667, 0.3333, 0.1731], ["N", 0.8333, 0.6667, 0.1731], ["N", 0.8333, 0.1667, 0.1731], ["Ga", 0.0, 0.5, 0.2133], ["Ga", 0.1667, 0.8333, 0.2133], ["Ga", 0.0, 0.0, 0.2133], ["Ga", 0.1667, 0.3333, 0.2133], ["Ga", 0.3333, 0.6667, 0.2133], ["Ga", 0.3333, 0.1667, 0.2133], ["Ga", 0.5, 0.5, 0.2133], ["Ga", 0.6667, 0.8333, 0.2133], ["Ga", 0.5, 0.0, 0.2133], ["Ga", 0.6667, 0.3333, 0.2133], ["Ga", 0.8333, 0.6667, 0.2133], ["Ga", 0.8333, 0.1667, 0.2133], ["N", 0.1667, 0.6667, 0.2265], ["N", 0.3333, 1.0, 0.2265], ["N", 0.1667, 0.1667, 0.2265], ["N", 0.3333, 0.5, 0.2265], ["N", 0.5, 0.8333, 0.2265], ["N", 0.5, 0.3333, 0.2265], ["N", 0.6667, 0.6667, 0.2265], ["N", 0.8333, 1.0, 0.2265], ["N", 0.6667, 0.1667, 0.2265], ["N", 0.8333, 0.5, 0.2265], ["N", 0.0, 0.8333, 0.2265], ["N", 1.0, 0.3333, 0.2265], ["H", 0.3333, 1.0, 0.2474], ["H", 0.1667, 0.1667, 0.2474], ["H", 0.3333, 0.5, 0.2474], ["H", 0.5, 0.8333, 0.2474], ["H", 0.6667, 0.6667, 0.2474], ["H", 0.6667, 0.1667, 0.2474], ["H", 0.8333, 0.5, 0.2474], ["H", 0.0, 0.8333, 0.2474], ["H", 1.0, 0.3333, 0.2474], ["O", 0.6842, 0.7278, 0.6643], ["O", 0.6058, 0.6033, 0.7734], ["Ta", 0.3019, 0.3275, 0.7048], ["O", 0.5947, 0.3391, 0.7611], ["Ta", 0.8183, 0.4599, 0.9389], ["O", 0.8705, 0.1467, 0.7066], ["O", 0.7629, 0.6004, 0.8677], ["Ge", 0.862, 0.3359, 0.6305], ["O", 0.5397, 0.3665, 0.6549], ["O", 0.8341, 0.5492, 0.762], ["O", 0.5123, 0.8771, 0.9155], ["O", 0.6227, 0.9572, 0.6633], ["O", 0.2301, 0.6938, 0.9218], ["O", 0.7169, 0.4484, 0.7039], ["Ta", 0.9149, 0.7379, 0.8898], ["O", 0.9419, 0.4065, 0.7362], ["O", 0.8414, 0.3194, 0.9256], ["O", 1.0, 0.1866, 0.7557], ["O", 0.9535, 0.5023, 0.9647], ["Ge", 0.6809, 0.3677, 0.6716], ["Ge", 0.2184, 0.895, 0.758], ["O", 0.6665, 0.7956, 0.9606], ["O", 0.5276, 0.5599, 0.8391], ["O", 0.6294, 0.531, 0.9266], ["Ta", 0.2185, 0.5787, 0.8935], ["O", 0.3815, 0.9874, 0.7749], ["Ge", 0.3238, 0.5228, 0.9506], ["O", 0.8283, 0.6572, 0.9615], ["O", 0.8587, 0.1774, 0.6106], ["Ta", 0.0132, 0.6645, 0.6405], ["O", 0.9183, 0.5981, 0.9108], ["O", 0.2169, 0.858, 0.9624], ["O", 0.3462, 0.5334, 0.9159], ["O", 0.1979, 0.7322, 0.7686], ["Ta", 0.6441, 0.7901, 0.7768], ["O", 0.1638, 0.3832, 0.9621], ["O", 0.6259, 0.8637, 0.7126], ["Ta", 0.5156, 0.7248, 0.8435], ["O", 0.3471, 0.1862, 0.9613], ["O", 0.6937, 0.4655, 0.8151], ["Ta", 0.4506, 0.871, 0.6412], ["O", 0.8441, 0.4669, 0.6544], ["O", 0.9591, 0.2858, 0.6532], ["O", 0.0983, 0.9534, 0.7666], ["Ta", 0.3663, 0.874, 0.9397], ["O", 0.1633, 0.3764, 0.7139], ["Ge", 0.6422, 0.984, 0.8932], ["O", 0.3592, 0.9501, 0.6597], ["O", 0.5275, 0.3148, 0.8612], ["Ta", 0.806, 0.8239, 0.6334], ["O", 0.3437, 0.1751, 0.6139], ["Ta", 0.3373, 0.0264, 0.6946], ["O", 0.2664, 0.3155, 0.6675], ["Ge", 0.3443, 0.8242, 0.7923], ["O", 0.0639, 0.9966, 0.9639], ["O", 0.817, 0.082, 0.9039], ["O", 0.213, 0.911, 0.7218], ["Ta", 0.1746, 0.0518, 0.9328], ["O", 0.6875, 0.1947, 0.7287], ["O", 0.3484, 0.2332, 0.91], ["Ge", 0.6278, 0.4826, 0.8466], ["O", 0.4463, 0.4712, 0.9639], ["O", 0.4084, 0.2202, 0.7018], ["O", 0.6688, 0.8136, 0.8135], ["Ta", 0.9571, 0.2254, 0.9253], ["O", 0.2301, 0.8478, 0.8175], ["O", 0.1342, 0.6811, 0.6644], ["O", 0.027, 0.8243, 0.8582], ["O", 0.9605, 0.9957, 0.6124], ["Ta", 0.5467, 0.7067, 0.69], ["O", 0.1855, 0.0349, 0.6731], ["Ta", 0.0069, 0.0229, 0.7446], ["O", 0.3537, 0.7202, 0.6154], ["O", 0.4129, 0.7057, 0.6689], ["O", 0.6482, 0.3622, 0.9642], ["O", 0.3601, 0.6837, 0.965], ["O", 0.5222, 0.0002, 0.6129], ["O", 0.0732, 0.3932, 0.9013], ["O", 0.4565, 0.4775, 0.613], ["Ge", 0.9869, 0.1646, 0.6324], ["O", 0.1584, 0.2787, 0.6167], ["Ge", 0.6791, 0.4955, 0.7804], ["O", 0.4896, 0.8101, 0.7717], ["Ge", 0.1922, 0.8402, 0.8516], ["O", 0.4575, 0.5223, 0.7068], ["O", 0.8014, 0.7918, 0.9104], ["Ta", 0.4894, 0.3399, 0.9375], ["O", 0.1223, 0.7912, 0.6131], ["O", 0.8923, 0.1694, 0.9612], ["O", 0.7089, 0.3098, 0.6135], ["O", 0.9209, 0.0142, 0.659], ["Ge", 0.7231, 0.7034, 0.9412], ["Ge", 0.0113, 0.9439, 0.679], ["O", 0.6693, 0.828, 0.6125], ["O", 0.6355, 0.8764, 0.866], ["Ta", 0.4578, 0.1576, 0.8855], ["Ta", 0.7543, 0.3824, 0.7369], ["O", 0.9962, 0.4995, 0.6142], ["O", 0.1728, 0.1558, 0.7243], ["O", 0.401, 0.7568, 0.8203], ["O", 0.3682, 0.6266, 0.8683], ["O", 0.5972, 0.2918, 0.9152], ["O", 0.0746, 0.8957, 0.911], ["O", 0.6724, 0.2067, 0.6729], ["O", 0.9466, 0.7879, 0.659], ["O", 0.9412, 0.9115, 0.7116], ["O", 0.3143, 0.0107, 0.8651], ["Ta", 0.3747, 0.3239, 0.6351], ["Ta", 0.6713, 0.0634, 0.6984], ["O", 0.5074, 0.9853, 0.9647], ["O", 0.826, 0.6894, 0.6133], ["O", 0.1677, 0.6889, 0.8692], ["O", 0.3559, 0.0165, 0.9191], ["O", 0.59, 0.0997, 0.8803], ["Ge", 0.9928, 0.2864, 0.7279], ["O", 0.8175, 0.9112, 0.7604], ["O", 0.0868, 0.1548, 0.9221], ["O", 0.4794, 0.9979, 0.7081]]}, "definitions": "The barrier for holes is the channel's valence edge less the insulator's, and that for electrons is the insulator's conduction edge less the channel's. By our own rule, the glass's valence edge passes over one filled level for every 20 anions, which in oxides usually puts it 0.2 to 0.7 eV under the highest, and with nitrogen can put it further. Its conduction edge passes over up to as many empty levels that are spread over fewer than ten atoms.", "run_times": ["r²SCAN and HSE06 on the channel's crystal (4 atoms): 11 s on 16 vCPUs (Intel Xeon).", "melt, quench and vibrations of the glass with PET-MAD, 6 runs (99 atoms): 1,919 to 2,270 s each on 4 vCPUs (AMD EPYC).", "r²SCAN relaxation of the glass in the DFT code, 6 runs (99 atoms): 188 to 647 s each on 16 vCPUs (AMD EPYC, Intel Xeon).", "levels of the glass in the DFT code, once with HSE06 and twice with dielectric-dependent PBE0, 6 runs (99 atoms): 262 to 554 s each on 16 vCPUs (AMD EPYC, Intel Xeon).", "melt and quench of the insulator on the channel with PET-MAD, 10 runs (286 atoms): 728 to 1,750 s each on 16 vCPUs (AMD EPYC, Intel Xeon).", "r²SCAN relaxation of the stack in the DFT code, 10 runs (376 atoms): 427 to 840 s each on 16 vCPUs (AMD EPYC, Intel Xeon)."]}